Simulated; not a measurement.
{"film": "amorphous InGaZnO₄ of low density (5.24 g/cm³)", "defect": "an oxygen vacancy", "method": "Plane-wave PAW DFT in VASP 6.6.1, with the potentials In_d, Ga_d_GW, Zn, O and H, at 450 eV, in a periodic amorphous cell of about 72 metal atoms, made self-consistent at the one k-point (¼, ¼, ¼). Each run begins with a rough one in PBEsol, which in a charged cell gives a BRMIX warning, as it starts from neutral atoms. Every run is a single point at a structure that r²SCAN relaxed in our DFT code, in a cell that a learned potential had quenched. A defect's structure is a minimum from a search about one site. It needn't be the lowest there, nor its charge the stable one. The cell has one defect for about 100 O, and a uniform background cancels any charge. Its O are matched to the perfect film's by the least movement, which also names any vacant site, and a distance from the defect is from the nearest of that site and its H. r²SCAN and LAK are meta-GGAs, and HSE06 is a screened hybrid. A quadrupole coupling, as NMR sees it, is C_Q = eQV_zz/h, where V_zz is the largest principal value in size of the electric field gradient at the nucleus, with the atoms at rest and no spin. η is that tensor's asymmetry, from 0 to 1, and near 1 the sign of C_Q means little. Q is 2.85783 for ²H, −25.58 for ¹⁷O, 772 for ¹¹⁵In, 107 for ⁷¹Ga and 122 for ⁶⁷Zn, in mb (Pyykkö, Mol. Phys. 116, 1328, 2018), the last good to 8%. The cores are frozen, so their polarisation is left out. The atoms described are any H, any hydroxyl's O, the nearest metal to any H on metal and, where electrons are trapped, the nearby metal or pair of metals whose spheres gain most s electrons in r²SCAN. Beside an H, those must also match the metals that hold the electrons in our DFT code. If that leaves no O or no metal, the most changed one is added, which is that within 4 Å whose 1s level the defect moves most, up or down. In, Ga and Zn count as bonded to O within 2.65, 2.35 and 2.5 Å, and to H within 2.45, 2.2 and 2.25, and H to O within 1.3.", "film's_making": "The film is modelled by 8 cubic, periodic and stoichiometric cells of 168 atoms, with no surface and no hydrogen of their own. A learned potential cooled each from a melt, at 10 K/ps from 1,900 to 700 K, in a swollen box that it then released, which left it less dense, with wider voids. r²SCAN relaxed the cells to zero pressure, though a cube keeps a shear stress of about 1 GPa, and aged them: it put a vacancy (neutral, and +2) or a proton at each O, or a hydride beside each metal atom, relaxed, undid that and relaxed again, and kept any form that was over 0.04 eV lower with no O–O or metal–metal bond. A wider search can still find lower ones. A sputtered or ALD film isn't made so, and its structure may differ.", "known_errors": "Against PySCF's r²SCAN with all electrons in 11 small molecules, the gradients at In, Ga and Zn were on average 10 to 12% too small with the usual potentials, and 2 to 4% with semicore ones, which free the next s and p shells. With either they were about 4% too small at O, and 3% too large at H. In four cells of amorphous InGaZnO₄, semicore potentials raised In's by 10%, Ga's by 9% and Zn's by 4%. No value here is corrected for that. In five defects' cells with the usual potentials, a cutoff of 600 eV or four k-points moved an element's in r²SCAN by under 1% on average. No larger cell was tried, and no second code has repeated a film.", "lab_check": "Against seven measured couplings of Zn, Ga and O in crystalline oxides and hydroxides, r²SCAN's median miss was 20%, which misses our bar of 15%, LAK's 20% and HSE06's 18%. r²SCAN's were 20 to 26% too small at three Ga, 43% at the one Zn, and up to 17% too large at three O. With semicore potentials, which we tried afterwards, its median miss was 18%. We found none at In or H, or in a film.", "series": "Quadrupole couplings: oxygen vacancies in amorphous InGaZnO₄ of low density (5.24 g/cm³)", "cell": {"name": "cell 1, site 167", "atoms_with_no_defect": "In24 Ga24 Zn24 O96", "side_Å": 13.43, "film's_density_g/cm³": 5.24}, "charge": "+2", "metals_about_the_vacant_site_in_the_perfect_film": "InGaZn", "atoms_within_4_Å_of_the_defect_or_described_below,_by_their_numbers_in_this_cell,_xyz_in_Å": "the vacant site: 0.00 0.00 0.00; O 163: -1.25 1.82 -1.01; In 23: -1.86 -1.08 -1.35; Zn 53: -1.45 -0.58 2.16; O 161: -1.57 1.35 1.91; Ga 38: -1.02 2.57 0.66; O 112: -2.21 -1.74 0.62; Zn 51: 2.07 -1.00 1.85; O 73: -0.98 -0.16 -2.95; In 18: 0.14 1.75 -2.59; O 122: 0.21 -1.25 2.92; O 146: 1.87 0.83 2.47; O 159: 1.18 -2.40 -2.13; O 80: 3.00 -2.07 0.61; O 99: 1.59 0.54 -3.36; O 76: 0.35 3.64 1.08; O 158: -1.48 -3.09 -1.76; Ga 40: 0.82 0.26 3.88", "nuclei": [{"nucleus": "¹⁷O of atom 163", "is": "the most changed O within 4 Å", "neighbours_(and_how_many_O_each_metal_has)": "Ga at 1.84 Å (4 O), Ga at 1.96 Å (5 O), In at 2.11 Å (5 O)", "from_the_defect_Å": 2.43, "in_the_perfect_film": "Ga at 1.86 Å (4 O), Ga at 1.86 Å (4 O), In at 2.11 Å (5 O)", "moved_from_there_Å": 0.36, "in_the_perfect_film_in_r²SCAN": {"C_Q_MHz": 5.33, "η": 0.36}, "C_Q_MHz": {"r²SCAN": 2.92, "LAK": 2.65, "HSE06": 3.14}, "η": {"r²SCAN": 0.2, "LAK": 0.15, "HSE06": 0.25}}, {"nucleus": "⁶⁷Zn of atom 51", "is": "the most changed metal within 4 Å", "neighbours": "O at 1.89, 1.93, 2.16 and 2.24 Å; nearest metal Ga at 2.70 Å", "from_the_defect_Å": 2.95, "in_the_perfect_film": "O at 1.90, 1.95, 2.03 and 2.21 Å; nearest metal Ga at 2.87 Å", "moved_from_there_Å": 1.0, "in_the_perfect_film_in_r²SCAN": {"C_Q_MHz": 25.8, "η": 0.9}, "C_Q_MHz": {"r²SCAN": -34.7, "LAK": -34.7, "HSE06": -36.5}, "η": {"r²SCAN": 0.77, "LAK": 0.79, "HSE06": 0.73}}], "other_atoms_within_4_Å": {"columns": "the atom (and its neighbours), its distance from the defect in Å, C_Q in MHz in the perfect film in r²SCAN, the same here in r²SCAN, LAK and HSE06, and η here in r²SCAN", "rows": ["In 23 (4 O, was 5 O) 2.54 207 -247 -243 -265 0.76", "Zn 53 (4 O) 2.67 20.5 20.7 21.1 21.1 0.60", "O 161 (InGaZn) 2.82 4.73 5.39 4.99 5.65 0.39", "Ga 38 (4 O) 2.84 20.7 24.8 24.9 25.6 0.55", "O 112 (InGaZn2) 2.88 2.59 -3.76 -3.67 -3.88 0.02", "O 73 (In3Ga) 3.12 -3.14 -4.29 -4.13 -4.42 0.14", "In 18 (5 O) 3.12 167 174 173 183 0.78", "O 122 (InGaZn2) 3.19 1.75 1.62 1.46 1.71 0.91", "O 146 (InGaZn) 3.20 4.79 5.37 4.98 5.58 0.26", "O 159 (In3) 3.42 -4.83 -4.53 -4.01 -4.84 0.47", "O 80 (InGaZn) 3.69 4.90 4.42 4.09 4.56 0.75", "O 99 (In3) 3.76 4.71 4.73 4.17 5.06 0.64", "O 76 (Ga2Zn) 3.81 5.25 4.81 4.37 5.01 0.45", "O 158 (In2GaZn) 3.85 -2.89 -2.55 2.43 -2.70 0.96", "Ga 40 (4 O) 3.98 16.3 -17.6 -17.7 -18.4 0.78"]}, "run_times": ["r²SCAN ground state, with core levels and field gradients, in VASP, 2 runs (167 to 168 atoms): 620 to 1,159 s each on 16 vCPUs (AMD EPYC).", "LAK ground state, with core levels and field gradients, in VASP (167 atoms): 867 s on 16 vCPUs (Intel Xeon).", "HSE06 ground state, with core levels and field gradients, in VASP (167 atoms): 3,257 s on 16 vCPUs (AMD EPYC)."]}